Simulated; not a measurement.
{"formula": "MoFe3Pt4", "space_group": "Pmma", "property": "Bader charges", "method": {"name": "r²SCAN, with Bader's analysis of the density", "program": "our DFT code", "known_error": "In our tests on over 100 crystals, our DFT code's and VASP's mean charges of an element differed by 0.01 e in the median, and by about 0.3 e at most, in perchlorates, where our DFT code's match a calculation with all the electrons."}, "notes": ["Sites are numbered by element in the order of the structure's list, and are given only where an element's atoms differ by 0.05 e or more.", "A Bader charge is not an oxidation state: in a salt it's usually smaller, and in an alloy it also counts how the atoms share the space.", "Our own script averages the atoms' charges, and gives any maximum of the density on a bond between two like atoms of a non-metal or metalloid to those atoms.", "Electrons between the atoms, as in an electride, count as an atom's unless the density has a maximum there.", "The values leave out spin–orbit coupling.", "The remaining notes are on the crystal's structure and ground state.", "r²SCAN puts the magnetic metals Cr, Fe and Co too low in energy beside many of their compounds, so one that has been made can seem unstable, most of all where that element is among its competing phases.", "r²SCAN can give a metal moments that are too large, or that the real one lacks, and can choose the wrong order."], "values": {"mean_charges_e": {"Mo": 1.02, "Fe": 0.74, "Pt": -0.81}, "charges_of_unlike_sites_e": {"Fe1": 0.66, "Fe2": 0.72, "Fe3": 0.82}, "mean_basin_volumes_Å3": {"Mo": 12.8, "Fe": 10.2, "Pt": 17.7}}, "structure": {"cell": {"a": 8.924, "b": 5.422, "c": 4.716}, "sites": [["Mo", "2a", 0, 0, 0], ["Fe", "2b", 0, 0.5, 0], ["Fe", "2e", 0.25, 0, 0.3359], ["Fe", "2f", 0.25, 0.5, 0.3424], ["Pt", "4h", 0, 0.2522, 0.5], ["Pt", "4k", 0.25, 0.2522, 0.85]], "relaxed_in": "r²SCAN", "starting_structure": "a calculated one from the Alexandria database"}, "ground_state": {"method": "r²SCAN", "program": "our DFT code", "energy_above_hull_meV_per_atom": 48, "magnetic_order": "ferrimagnetic"}, "run_times": {"this_property": ["Our DFT code, r²SCAN single point with Bader charges (16 atoms, 384 k-points, spin-polarised): 65 s on 16 vCPUs (AMD EPYC)."]}}